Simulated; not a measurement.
{"formula": "TaVO5", "space_group": "P2_1/c", "property": "vacancy", "of": {"defect": "Ta vacancy", "site": ["Ta", "4e", 0.0587, 0.2472, 0.3578], "charge": 0}, "method": {"name": "r²SCAN supercell, relaxed in a fixed cell", "program": "dft", "known_error": "In 25 pure metals the vacancy's energy was 0.3 eV from the measured one on average and up to 1.1 eV off, and five vacancies other than O's in compounds with a gap were 0.2 to 1.1 eV too low; no alloy or metallic compound was checked, and of magnetic compounds only two oxides, whose O vacancies were 0.3 and 0.9 eV too high."}, "notes": ["It is in a supercell of 112 atoms that repeats every 11.1 Å.", "In the compound the chemical potential of Ta is at most its element's, and wherever it is lower, the vacancy costs less by as much.", "Only the neutral defect was calculated, though in a crystal with a gap a charged one may cost less.", "An element's sites are numbered in the order in which the structure lists them.", "The values leave out spin–orbit coupling.", "The remaining notes are on the crystal's structure and ground state.", "In our tests on thirteen oxides of pentavalent V, the gap in r²SCAN was from 13% narrower than the measured one to 30% wider, and more often wider."], "structure": {"cell": {"a": 13.778, "b": 5.53, "c": 13.901, "beta": 120.34}, "sites": [["Ta", "4e", 0.0587, 0.2472, 0.3578], ["Ta", "4e", 0.4413, 0.7486, 0.7991], ["V", "4e", 0.1544, 0.7406, 0.562], ["V", "4e", 0.3457, 0.2424, 0.9076], ["O", "4e", 0.0054, 0.5197, 0.2604], ["O", "4e", 0.0768, 0.7452, 0.1268], ["O", "4e", 0.1194, 0.5251, 0.9724], ["O", "4e", 0.128, 0.0237, 0.9925], ["O", "4e", 0.2045, 0.248, 0.3654], ["O", "4e", 0.2953, 0.7425, 0.1611], ["O", "4e", 0.3749, 0.522, 0.3669], ["O", "4e", 0.378, 0.0234, 0.3509], ["O", "4e", 0.423, 0.2371, 0.5499], ["O", "4e", 0.4971, 0.0192, 0.757]], "relaxed_in": "r²SCAN", "starting_structure": "a calculated one from the Materials Project"}, "values": {"formation_energy_with_its_atom_put_in_its_element_eV": 15.91, "the_same_with_no_atom_moved_eV": 21.08, "element_as": "bcc Ta (space group Im-3m)", "change_of_net_moment_muB": 1.0}, "ground_state": {"method": "r²SCAN", "program": "dft", "energy_above_hull_meV_per_atom": 0, "magnetic_order": "none"}, "notes_on_the_results": {"notes": ["Of the sites that DFT relaxed, the cheapest is Ta1.", "Relaxing moves the nearest atoms: 6 O by between 0.14 Å inwards and 0.28 Å outwards. That counts only the distance from the site, and the whole move is up to 3.16 Å. The distances that shorten by 0.4 Å or more, to under 3.6 Å, are 2 O–O from 2.79 to 1.35 Å, 1 O–V from 4.38 to 2.78 Å, 1 O–Ta from 4.19 to 3.05 Å, 1 O–O from 2.80 to 2.19 Å, 1 O–O from 4.65 to 2.74 Å, 1 O–O from 3.95 to 2.88 Å and 3 more, which may include new bonds.", "The crystal's gap in r²SCAN is 2.62 eV, and the vacancy leaves 1.0 empty states in it, about 1.7 eV above the valence band. Its filled levels lie up to about 0.1 eV above the valence band.", "A learned potential (PET-OMat) gave DFT its first guesses. It also pushed the atoms around this vacancy to look for other minima, and the lowest that it reached in that way led DFT to the form that counts. Such a search can miss a still lower one. 20 further starting structures for DFT had a new bond or two between the vacancy's anions, or one anion moved into the empty site. Those gave no clearly lower form. Also relaxed: Ta2 from a starting structure with an anion in the empty site, 0.01 eV higher (its largest move is O's 2.55 Å, its shortest new contact is O–O at 1.32 Å and its highest filled level lies about 0.4 eV above the valence band); Ta1 from a starting structure with bonded anions, 0.02 eV higher (its largest move is O's 2.54 Å, its shortest new contact is O–O at 1.32 Å and its highest filled level lies about 0.4 eV above the valence band); Ta2 from the undistorted crystal, 0.34 eV higher (its largest move is O's 1.95 Å and its shortest new contact is O–O at 1.28 Å); Ta1 from the undistorted crystal, 0.34 eV higher; Ta2 from a pushed guess, 0.38 eV higher; Ta1 from a starting structure with an anion in the empty site, 0.74 eV higher; Ta2 from a starting structure with bonded anions, 0.74 eV higher; Ta1 from a starting structure with bonded anions, 0.83 eV higher; Ta2 from a starting structure with bonded anions, 0.83 eV higher; Ta2 from a starting structure with bonded anions, 1.16 eV higher; Ta2 from a starting structure with bonded anions, 1.55 eV higher; Ta2 from a starting structure with bonded anions, 1.77 eV higher; and 3 more."]}, "run_times": {"this_property": ["The learned potential PET-OMat, relaxations of a supercell with a vacancy (111 atoms, 2 defect positions): 9.8 min on 16 vCPUs (AMD EPYC).", "r²SCAN relaxation in a fixed cell, 49 runs (6 k-points): from 88 s (112 atoms, 7 steps) to 14 min (111 atoms, 53 steps) on 16 vCPUs, summing to 4.0 h.", "r²SCAN single point, 54 runs: from 20 s (56 atoms, 16 k-points) to 6.0 min (111 atoms, 6 k-points, spin-polarised) on 16 vCPUs, summing to 80 min.", "Together these used 88 vCPU-hours.", "Its runs, timed or not, include those on the perfect crystal, but not any shared ones behind its element's energy."]}}